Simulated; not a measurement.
{"formula": "MgPt5Zn2", "space_group": "I4/mmm", "property": "relaxed structure and formation energy", "method": {"name": "r²SCAN", "program": "our DFT code", "known_error": "On alloys and other crystals with few anions or none in our tests, it missed measured formation enthalpies by 0.05 eV per atom and volumes by 1.5% on average. Its competing phases and elements may have used one too. Put on one zero, their energies agreed within 0.13 meV per atom in nine of ten, but about one magnetic run in fifty ended in another state."}, "notes": ["A learned potential took the relaxation's first steps, and DFT finished it. No distortion of lower symmetry was looked for, except any that an order of spins or orbitals brings, so the crystal may be unstable against one.", "The values with spin–orbit coupling rest on a further run, with no atom moved. All the others leave it out. In our tests on six compounds, our DFT code and VASP differed by 0.01 eV per atom on average in the coupling's effect on the formation energy.", "The hull is built from a list of measured and predicted phases of these elements, in the same method. Most of those were relaxed by a learned potential and then loosely by DFT, which in a few left the potential's cell as it was.", "In our tests the cohesive energies of 22 transition metals missed by 0.4 eV per atom on average, and a compound carries its elements' errors in proportion.", "The states at the Fermi level are averaged over about 0.1 eV.", "A label such as Pt1 counts that element's sites, in the structure's order.", "The formation energy is relative to hcp Mg, fcc Pt and hcp Zn.", "Our list of phases has no other structure of this formula, so none was compared."], "values": {"formation_energy_eV_per_atom": -0.604, "energy_above_hull_meV_per_atom": 24, "cohesive_energy_eV_per_atom": 4.74, "band_gap_eV": 0.0, "states_at_fermi_level_per_eV_per_atom": 0.45, "unenhanced_sommerfeld_coefficient_mJ_per_K2_per_mol_of_atoms": 1.06, "density_g_per_cm3": 15.94, "volume_Å3_per_atom": 14.72, "magnetic_order": "none", "formation_energy_with_spin_orbit_eV_per_atom": -0.575, "band_gap_with_spin_orbit_eV": 0.0, "states_at_fermi_level_with_spin_orbit_per_eV_per_atom": 0.42, "dimensions_of_bonding": 3, "is_polar": false, "nearest_neighbours_Å": {"Pt–Zn": 2.62, "Mg–Pt": 2.79, "Pt–Pt": 2.79}, "neighbours": {"Mg": "12 Pt (8 at 2.79 and 4 at 2.85 Å) [cuboctahedron]", "Pt1": "8 Pt at 2.79 Å and 4 Mg at 2.85 Å [cuboctahedron]", "Pt2": "4 Zn (2 at 2.62 and 2 at 2.64 Å), 2 Mg at 2.79 Å and 6 Pt (2 at 2.79 and 4 at 2.85 Å) [cuboctahedron]", "Zn": "8 Pt (4 at 2.62 and 4 at 2.64 Å) and 4 Zn at 2.85 Å [cuboctahedron]"}, "shortest_distances_of_other_pairs_Å": {"Mg–Zn": 3.61}, "lowest_mixture_of_other_formulas": [{"formula": "MgPt3", "space_group": "Pm-3m", "share_of_atoms": 0.5, "formation_energy_eV_per_atom": -0.625, "structure_is_from": "the Materials Project"}, {"formula": "PtZn", "space_group": "P4/mmm", "share_of_atoms": 0.5, "formation_energy_eV_per_atom": -0.632, "structure_is_from": "the Materials Project"}], "energy_above_that_mixture_meV_per_atom": 24}, "structure": {"cell": {"a": 4.03, "c": 14.505}, "sites": [["Mg", "2a", 0, 0, 0], ["Pt", "2b", 0, 0, 0.5], ["Pt", "8g", 0, 0.5, 0.1335], ["Zn", "4e", 0, 0, 0.2491]], "relaxed_in": "r²SCAN", "before_relaxation": {"source": "a calculated one from the Alexandria database", "space_group": "I4/mmm", "cell": {"a": 4.062, "c": 14.693}, "sites": [["Mg", "2a", 0, 0, 0], ["Pt", "2b", 0, 0, 0.5], ["Pt", "8g", 0, 0.5, 0.1327], ["Zn", "4e", 0, 0, 0.2491]]}}, "notes_on_the_results": {"notes": ["The relaxed crystal is itself among the listed phases, one from Alexandria.", "No lower state came from starting with parallel or opposed spins."]}, "run_times": {"relaxation_and_ground_state": ["The learned potential PET-MAD, first guess at the structure, which DFT may not use (8 atoms): 10 s on 4 vCPUs (AMD EPYC).", "Our DFT code, r²SCAN single point, 8 runs: from 4 s (8 atoms, 288 k-points, light settings) to 36 s (16 atoms, 144 k-points, spin-polarised, light settings) on 4 vCPUs, summing to 1.8 min.", "Our DFT code, r²SCAN single point (16 atoms, 144 k-points, spin-polarised, light settings): 9 s on 16 vCPUs (Intel Xeon 6975P-C).", "Our DFT code, r²SCAN relaxation (8 atoms, 400 k-points, 5 steps): 10 s on 4 vCPUs (AMD EPYC 9R45).", "Our DFT code, r²SCAN single point with band energies (8 atoms, 400 k-points, bands at 172 k-points): 35 s on 4 vCPUs (Intel Xeon Platinum 8488C).", "Our DFT code, r²SCAN single point with density of states (8 atoms, 147 k-points, 1,176-point k-mesh for the density of states): 11 s on 4 vCPUs (Intel Xeon 6975P-C).", "Our DFT code, r²SCAN+SOC single point with density of states (8 atoms, 147 k-points, 1,176-point k-mesh for the density of states): 32 s on 4 vCPUs (Intel Xeon 6975P-C).", "Together these used 16 vCPU-minutes."]}}